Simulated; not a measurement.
{"series": "Responses to fields and strains: AlN with n Gd on cation sites, in a cell of 48 formula units, as a film at +2% strain", "what_changes": "the number n", "about": "These values are gathered from the members' own records, and the series may have further members that aren't given here. A pair of members is compared in the methods that have both. The methods disagree on it if two put it in opposite orders, each by more than any stated margin, and it's otherwise too close to tell if one is within that margin. Signs are counted likewise. A percentage is null where the mean size is within the margin. Agreement between methods doesn't show that they're right.", "quantities": [{"quantity": "the wurtzite phase's static permittivity along c", "methods_and_checks": ["DFT, for one domain at 0 K, from structures that the learned potential PET-MAD proposed. Each functional has its own relaxations. Against measurements, the static permittivity of stress-free cells in r²SCAN+rVV10 had errors of −35 to +15% (9 values) in AlN and its alloys."], "members": [{"member": "n = 0 (Al48N48)", "r²SCAN+rVV10": 9.54, "r²SCAN": 9.54, "PBEsol": 10.27, "LDA": 9.99}, {"member": "n = 4 (Al44Gd4N48)", "r²SCAN+rVV10": 10.82, "r²SCAN": 10.83, "PBEsol": 11.64, "LDA": 11.35}, {"member": "n = 8 (Al40Gd8N48)", "r²SCAN+rVV10": 11.95, "r²SCAN": 11.99, "PBEsol": 12.86, "LDA": 12.55}, {"member": "n = 16 (Al32Gd16N48)", "r²SCAN+rVV10": 14.81, "r²SCAN": 14.96, "PBEsol": 15.72, "LDA": 15.31}], "agreement": {"margin": 0.05, "all methods": {"on_each_member's_sign": {"agree": 4, "disagree": 0}, "on_each_pair's_order": {"agree": 6, "disagree": 0}}, "r²SCAN against r²SCAN+rVV10": {"on_each_member's_sign": {"agree": 4, "disagree": 0}, "on_each_pair's_order": {"agree": 6, "disagree": 0}, "mean_difference": 0.05, "mean_absolute_difference_as_percent_of_the_mean_size": 0.4, "mean_absolute_difference_in_changes_between_members_as_percent_of_their_mean_size": 2.8}, "PBEsol against r²SCAN+rVV10": {"on_each_member's_sign": {"agree": 4, "disagree": 0}, "on_each_pair's_order": {"agree": 6, "disagree": 0}, "mean_difference": 0.843, "mean_absolute_difference_as_percent_of_the_mean_size": 7.2, "mean_absolute_difference_in_changes_between_members_as_percent_of_their_mean_size": 3.7}, "LDA against r²SCAN+rVV10": {"on_each_member's_sign": {"agree": 4, "disagree": 0}, "on_each_pair's_order": {"agree": 6, "disagree": 0}, "mean_difference": 0.52, "mean_absolute_difference_as_percent_of_the_mean_size": 4.4, "mean_absolute_difference_in_changes_between_members_as_percent_of_their_mean_size": 2.8}}}, {"quantity": "the wurtzite phase's e33, in C/m²", "methods_and_checks": ["DFT, for one domain at 0 K, from structures that the learned potential PET-MAD proposed. Each functional has its own relaxations. Against measurements, the constants e of stress-free cells in r²SCAN+rVV10 had errors of −13 to +24% (14 values) in AlN and its alloys."], "members": [{"member": "n = 0 (Al48N48)", "r²SCAN+rVV10": 1.9, "r²SCAN": 1.85, "PBEsol": 2.0, "LDA": 2.07}, {"member": "n = 4 (Al44Gd4N48)", "r²SCAN+rVV10": 2.02, "r²SCAN": 1.97, "PBEsol": 2.16, "LDA": 2.23}, {"member": "n = 8 (Al40Gd8N48)", "r²SCAN+rVV10": 1.96, "r²SCAN": 1.91, "PBEsol": 2.13, "LDA": 2.2}, {"member": "n = 16 (Al32Gd16N48)", "r²SCAN+rVV10": 2.14, "r²SCAN": 2.08, "PBEsol": 2.31, "LDA": 2.38}], "agreement": {"margin": 0.015, "all methods": {"on_each_member's_sign": {"agree": 4, "disagree": 0}, "on_each_pair's_order": {"agree": 6, "disagree": 0}}, "r²SCAN against r²SCAN+rVV10": {"on_each_member's_sign": {"agree": 4, "disagree": 0}, "on_each_pair's_order": {"agree": 6, "disagree": 0}, "mean_difference": -0.0525, "mean_absolute_difference_as_percent_of_the_mean_size": 2.6, "mean_absolute_difference_in_changes_between_members_as_percent_of_their_mean_size": 3.8}, "PBEsol against r²SCAN+rVV10": {"on_each_member's_sign": {"agree": 4, "disagree": 0}, "on_each_pair's_order": {"agree": 6, "disagree": 0}, "mean_difference": 0.145, "mean_absolute_difference_as_percent_of_the_mean_size": 7.2, "mean_absolute_difference_in_changes_between_members_as_percent_of_their_mean_size": 30.8}, "LDA against r²SCAN+rVV10": {"on_each_member's_sign": {"agree": 4, "disagree": 0}, "on_each_pair's_order": {"agree": 6, "disagree": 0}, "mean_difference": 0.215, "mean_absolute_difference_as_percent_of_the_mean_size": 10.7, "mean_absolute_difference_in_changes_between_members_as_percent_of_their_mean_size": 30.8}}}, {"quantity": "the wurtzite phase's d33 with its plane clamped, in pm/V", "methods_and_checks": ["DFT, for one domain at 0 K, from structures that the learned potential PET-MAD proposed. Each functional has its own relaxations. Against measurements, the constants d of stress-free cells in r²SCAN+rVV10 had errors of −22 to +28% (9 values) in AlN and its alloys."], "members": [{"member": "n = 0 (Al48N48)", "r²SCAN+rVV10": 5.85, "r²SCAN": 5.7, "PBEsol": 6.8, "LDA": 6.71}, {"member": "n = 4 (Al44Gd4N48)", "r²SCAN+rVV10": 6.99, "r²SCAN": 6.79, "PBEsol": 8.27, "LDA": 8.17}, {"member": "n = 8 (Al40Gd8N48)", "r²SCAN+rVV10": 7.28, "r²SCAN": 7.1, "PBEsol": 8.79, "LDA": 8.62}, {"member": "n = 16 (Al32Gd16N48)", "r²SCAN+rVV10": 9.7, "r²SCAN": 9.53, "PBEsol": 11.51, "LDA": 11.22}], "agreement": {"margin": 0.05, "all methods": {"on_each_member's_sign": {"agree": 4, "disagree": 0}, "on_each_pair's_order": {"agree": 6, "disagree": 0}}, "r²SCAN against r²SCAN+rVV10": {"on_each_member's_sign": {"agree": 4, "disagree": 0}, "on_each_pair's_order": {"agree": 6, "disagree": 0}, "mean_difference": -0.175, "mean_absolute_difference_as_percent_of_the_mean_size": 2.3, "mean_absolute_difference_in_changes_between_members_as_percent_of_their_mean_size": 1.4}, "PBEsol against r²SCAN+rVV10": {"on_each_member's_sign": {"agree": 4, "disagree": 0}, "on_each_pair's_order": {"agree": 6, "disagree": 0}, "mean_difference": 1.39, "mean_absolute_difference_as_percent_of_the_mean_size": 18.6, "mean_absolute_difference_in_changes_between_members_as_percent_of_their_mean_size": 23.7}, "LDA against r²SCAN+rVV10": {"on_each_member's_sign": {"agree": 4, "disagree": 0}, "on_each_pair's_order": {"agree": 6, "disagree": 0}, "mean_difference": 1.23, "mean_absolute_difference_as_percent_of_the_mean_size": 16.4, "mean_absolute_difference_in_changes_between_members_as_percent_of_their_mean_size": 18.1}}}, {"quantity": "the wurtzite phase's thickness coupling kt², in %", "methods_and_checks": ["DFT, for one domain at 0 K, from structures that the learned potential PET-MAD proposed. Each functional has its own relaxations. Against measurements, the coupling of stress-free cells in r²SCAN+rVV10 had errors of −4 to +94% (7 values) in AlN and its alloys."], "members": [{"member": "n = 0 (Al48N48)", "r²SCAN+rVV10": 11.6, "r²SCAN": 11.1, "PBEsol": 13.0, "LDA": 13.6}, {"member": "n = 4 (Al44Gd4N48)", "r²SCAN+rVV10": 12.9, "r²SCAN": 12.2, "PBEsol": 14.8, "LDA": 15.4}, {"member": "n = 8 (Al40Gd8N48)", "r²SCAN+rVV10": 11.9, "r²SCAN": 11.3, "PBEsol": 14.1, "LDA": 14.6}, {"member": "n = 16 (Al32Gd16N48)", "r²SCAN+rVV10": 13.6, "r²SCAN": 13.0, "PBEsol": 16.1, "LDA": 16.5}], "agreement": {"margin": 0.15, "all methods": {"on_each_member's_sign": {"agree": 4, "disagree": 0}, "on_each_pair's_order": {"agree": 6, "disagree": 0}}, "r²SCAN against r²SCAN+rVV10": {"on_each_member's_sign": {"agree": 4, "disagree": 0}, "on_each_pair's_order": {"agree": 6, "disagree": 0}, "mean_difference": -0.6, "mean_absolute_difference_as_percent_of_the_mean_size": 4.8, "mean_absolute_difference_in_changes_between_members_as_percent_of_their_mean_size": 8.6}, "PBEsol against r²SCAN+rVV10": {"on_each_member's_sign": {"agree": 4, "disagree": 0}, "on_each_pair's_order": {"agree": 6, "disagree": 0}, "mean_difference": 2.0, "mean_absolute_difference_as_percent_of_the_mean_size": 16.0, "mean_absolute_difference_in_changes_between_members_as_percent_of_their_mean_size": 51.4}, "LDA against r²SCAN+rVV10": {"on_each_member's_sign": {"agree": 4, "disagree": 0}, "on_each_pair's_order": {"agree": 6, "disagree": 0}, "mean_difference": 2.52, "mean_absolute_difference_as_percent_of_the_mean_size": 20.2, "mean_absolute_difference_in_changes_between_members_as_percent_of_their_mean_size": 41.4}}}, {"quantity": "the wurtzite phase's C33, in GPa", "methods_and_checks": ["DFT, for one domain at 0 K, from structures that the learned potential PET-MAD proposed. Each functional has its own relaxations. Against measurements, the stiffness of stress-free cells in r²SCAN+rVV10 had errors of −16 to +14% (19 values) in AlN and its alloys."], "members": [{"member": "n = 0 (Al48N48)", "r²SCAN+rVV10": 324.0, "r²SCAN": 325.0, "PBEsol": 295.0, "LDA": 308.0}, {"member": "n = 4 (Al44Gd4N48)", "r²SCAN+rVV10": 289.0, "r²SCAN": 290.0, "PBEsol": 261.0, "LDA": 273.0}, {"member": "n = 8 (Al40Gd8N48)", "r²SCAN+rVV10": 269.0, "r²SCAN": 269.0, "PBEsol": 243.0, "LDA": 255.0}, {"member": "n = 16 (Al32Gd16N48)", "r²SCAN+rVV10": 220.0, "r²SCAN": 219.0, "PBEsol": 201.0, "LDA": 212.0}], "agreement": {"margin": 1.5, "all methods": {"on_each_member's_sign": {"agree": 4, "disagree": 0}, "on_each_pair's_order": {"agree": 6, "disagree": 0}}, "r²SCAN against r²SCAN+rVV10": {"on_each_member's_sign": {"agree": 4, "disagree": 0}, "on_each_pair's_order": {"agree": 6, "disagree": 0}, "mean_difference": 0.25, "mean_absolute_difference_as_percent_of_the_mean_size": 0.3, "mean_absolute_difference_in_changes_between_members_as_percent_of_their_mean_size": 2.1}, "PBEsol against r²SCAN+rVV10": {"on_each_member's_sign": {"agree": 4, "disagree": 0}, "on_each_pair's_order": {"agree": 6, "disagree": 0}, "mean_difference": -25.5, "mean_absolute_difference_as_percent_of_the_mean_size": 9.3, "mean_absolute_difference_in_changes_between_members_as_percent_of_their_mean_size": 9.6}, "LDA against r²SCAN+rVV10": {"on_each_member's_sign": {"agree": 4, "disagree": 0}, "on_each_pair's_order": {"agree": 6, "disagree": 0}, "mean_difference": -13.5, "mean_absolute_difference_as_percent_of_the_mean_size": 4.9, "mean_absolute_difference_in_changes_between_members_as_percent_of_their_mean_size": 7.8}}}]}